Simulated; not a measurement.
{"formula": "Y5Nb2O12", "space_group": "C2/m", "property": "magnetic ground state among collinear orders", "method": {"name": "r²SCAN", "program": "dft", "known_error": "On insulators without a U in our tests, it told rightly whether a magnet has a net moment or is an antiferromagnet in 124 of 135, missed measured ordered moments by 0.4 μB on average, and gave an order to 9 of 22 that really have none."}, "notes": ["The moments are spins alone, and a site's is that within a sphere whose radius is about 0.4 of its atom's shortest bond.", "A label such as O1 counts that element's sites, in the structure's order."], "caution": "Some of these results are doubtful; see the notes after them.", "values": {"magnetic_order": "antiferromagnetic", "kind_of_order_is_decided_in_this_method": true, "net_moment_μB_per_formula_unit": 0.0, "site_moments_μB": {"Nb": [0.18, -0.18], "O1": [0.03, -0.03]}, "list_of_orders": [{"order": "the ground state's order (spins opposed in all of the Nb–Nb pairs at 3.13 Å, half at 6.16 Å and all at 7.40 Å)", "energy_meV_per_magnetic_atom": -11.4}, {"order": "spins opposed in all of the Nb–Nb pairs at 3.13 Å, half at 6.16 Å and none at 7.40 Å", "energy_meV_per_magnetic_atom": -8.3}, {"order": "spins opposed in none of the Nb–Nb pairs at 3.13 Å, none at 6.16 Å and all at 7.40 Å", "energy_meV_per_magnetic_atom": -3.5}, {"order": "spins opposed in none of the Nb–Nb pairs at 3.13 Å, all at 6.16 Å and all at 7.40 Å", "energy_meV_per_magnetic_atom": -3.4}, {"order": "parallel spins", "energy_meV_per_magnetic_atom": 0}]}, "structure": {"cell": {"a": 12.321, "b": 5.88, "c": 7.391, "beta": 107.57}, "sites": [["Y", "2a", 0, 0, 0], ["Y", "4i", 0.3021, 0, 0.1372], ["Y", "4i", 0.3095, 0, 0.6753], ["Nb", "4h", 0, 0.2368, 0.5], ["O", "4i", 0.0008, 0, 0.3043], ["O", "4i", 0.4993, 0, 0.6903], ["O", "8j", 0.1541, 0.2509, 0.074], ["O", "8j", 0.1652, 0.2652, 0.5846]], "relaxed_in": "r²SCAN", "starting_structure": "a calculated one from the Alexandria database"}, "ground_state": {"method": "r²SCAN", "program": "dft", "energy_above_hull_meV_per_atom": 17}, "notes_on_the_results": {"notes": ["By their coarse meshes of k-points, the list's energies can be several meV off.", "Spins are parallel out to 2.79 Å, and opposed in all of the Nb–Nb pairs at 3.09 Å. The spins form (1 1 −1) layers 2.1 to 2.4 Å apart, two up and two down.", "This is the lowest state found from 13 collinear starts. The list's distances and energies, per Nb, are from rougher runs with fewer k-points, on the structure relaxed from parallel spins. With the two compared states relaxed and with the full k-points, this state lies 16.9 meV per Nb below parallel spins. The list leaves out further states, from 0.0 up.", "Where a spin is spread over several atoms, as here, the gap in r²SCAN was typically about half of HSE06's in our tests."]}}